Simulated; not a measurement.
{"step": "N2H4* → 2 NH2*", "covered_by": "O*, 15 in the cell, or 13.5 a nm²", "face": "Mo(321)", "about": "Part of a network of reactions for the thermal atomic layer deposition of Mo on itself. The slab was cut from the crystal at rev-vdW-DF2's lattice (a = 3.149 Å), and is 8.2 Å thick, with its lowest 45% of atoms held. It has narrow (110) terraces, between close-packed steps. In rev-vdW-DF2's tests of this slab with Cl, CO and an adatom, a finer k-mesh than the energies' moved an energy of adsorption by up to 0.02 eV (0.9%), a wider cell (where the site was the same) by 0.010 eV (0.5%), and more held layers by 0.007 eV (0.4%), where the percentages are of those energies' mean size.", "method": "Plane-wave PAW DFT in our DFT code. rev-vdW-DF2 made the structures and vibrations, from starts that learned potentials proposed, and r²SCAN+rVV10, optB88-vdW and RPBE are single points on those structures. optB88-vdW is close kin to rev-vdW-DF2, so their agreement shows little. RPBE has no dispersion, so it binds large fragments too weakly, to the slab and to each other. A star marks what is adsorbed. Energies are electronic, with no zero-point energy unless they say so. PET-MAD ran with D3 dispersion. The slab is Mo66, with its lowest 30 atoms held, in a cell of 1.11 nm² by 25 Å, with a dipole correction. Its k-mesh is 2×2 shifted for structures and 3×3 for energies, which are extrapolated from a Gaussian smearing of 0.2 eV. Each energy had a search for lower electronic states. rev-vdW-DF2's also tested for a magnet, and the other methods have spin only where it found one. In a bond or a structure the slab's atoms are marked (s) and the layer's (l), and z is from the slab's highest atom under the layer alone. Atoms count as bonded within 1.22 times the sum of their covalent radii plus 0.1 Å, and hollows of different stacking aren't told apart. Wavenumbers are with the slab held still, so by the reduced mass the stretch of a bond to one of its atoms is too low, by up to about half where that atom is much the lighter. The layer is held still too, so the stretch of a heavy atom's bond to one of its light atoms can be several times too low. The layer's copies are spectators, and whatever the equation names is added to them. Every structure has that same count, which stay whole on the slab but are arranged anew, and its energy is taken against the layer alone, as its own search arranged it, which needn't be the lowest way. What is added can squeeze the spectators into the rest of a small cell, which can cost more than on a wide face at this coverage. Only a metal atom that is added, bare or in a complex, may bond to spectators, and not if one of its ligands is their like. Any other bond to one counts as another species, and so as another step. Whether such a layer would form, or last at a process's temperature, isn't tested here. Each reactant and product is at its lowest found, in a cell of its own with the whole layer.", "the_layer_alone_in_rev-vdW-DF2": {"copies_by_their_bonds": {"O to 3 Mo": 7, "O to 4 Mo": 5, "O to 2 Mo": 3}}, "search": "The learned potential PET-MAD began 18 scans and 40 guesses with the bonds half made, tried tops in 112 further arrangements of the spectators, and refined the lowest. DFT tried 3 of its lowest paths, and a lower one may exist. Moves between sites, of the spectators too, are taken to be faster than the step.", "known_errors": ["Against 15 barriers of small molecules on Ru, Rh, Ir and NiAl, derived from measurements (three are those of functionals that match molecular beams, one of them RPBE), the mean absolute error was 0.41 eV (46% of the mean size) in rev-vdW-DF2, 0.50 (55%) in r²SCAN+rVV10, 0.35 (39%) in optB88-vdW and 0.16 (18%) in RPBE. On average rev-vdW-DF2 put the 7 from the gas 0.56 eV (77%) too low, the 5 splittings on the surface 0.29 eV (31%) too low and the 3 recombinations 0.28 eV (22%) too high. In rev-vdW-DF2, 29 differences between them of over 0.2 eV (0.87 on average) were 58% off, and 86% had the right sign. So rev-vdW-DF2 missed our pass mark (0.2 eV and 25%, with differences under 50% off and 85% right in sign). RPBE met it. Trends between faces are barely tested. No measured case had a halogen, a precursor or a large ligand, or was on Mo or a silicide.", "That check is of clean faces. Among spectators only two values were checked, water's binding among O on Ru and CO's barrier to burning among O on Rh (with 0.44 of a layer, against the measured 0.5), and the mean absolute error was 0.18 eV (20% of the mean size) in rev-vdW-DF2, 0.33 (37%) in r²SCAN+rVV10, 0.18 (21%) in optB88-vdW and 0.27 (30%) in RPBE. These are too few for a pass.", "A lower arrangement may exist. A fragment that is no step's reactant has seldom had such a start.", "Of 161 random states and tops on covered faces, a search twice as long from another seed found one lower by over 0.1 eV for 29 (18%), by 1.12 eV at most, and only a higher one for 25. It found one for 1 of the 2 that had none.", "In 14 random cases with no spin in the narrower cells, VASP's r²SCAN+rVV10 gave the saddles' heights over their two ends within 0.008 eV of this program's on average (1.0% of their mean size), and 0.04 eV at worst."], "outcome": "The top is a saddle that was converged on DFT's forces, with a negative curvature along its mode. DFT relaxations from its two sides gave the structures before and after it. Those could stop at 0.05 eV/Å, so either may be a shelf and no true minimum.", "top_above_the_reactants_eV": {"covered": {"r²SCAN+rVV10": 0.43, "optB88-vdW": 0.29, "RPBE": 0.28}, "clean": {"rev-vdW-DF2": 0.15, "r²SCAN+rVV10": 0.21, "optB88-vdW": 0.12, "RPBE": 0.12}}, "in_rev-vdW-DF2": {"apart": {"N2H4*": "N to 1 Mo (×2)", "NH2*": "N to 2 Mo"}, "along_the_path": {"before": {"eV_against_the_top_on_the_structures_mesh": -0.18, "parting_N1–N4_Å": 1.48, "bonded": "N to 1 Mo (×2)"}, "top": {"eV_against_the_top_on_the_structures_mesh": 0.0, "parting_N1–N4_Å": 1.76, "bonded": "N to 1 Mo (×2)"}, "after": {"eV_against_the_top_on_the_structures_mesh": -2.8, "parting_N1–N4_Å": 5.24, "bonded": "N to 2 Mo (×2)"}}, "at_the_top": {"bonds_to_the_slab_Å": {"N1–Mo(s)": [2.14], "N4–Mo(s)": [2.14]}, "own_bonds_Å": {"N1–H2": 1.03, "N1–H3": 1.03, "N1–N4": 1.76, "N4–H5": 1.03, "N4–H6": 1.03}, "bader_charge_e": 0.0, "bader_charges_e": {"N1": -0.81, "H2": 0.41, "H3": 0.41, "N4": -0.81, "H5": 0.41, "H6": 0.41}, "work_function_eV": {"the_layer_alone": 6.05, "with_it": 4.75}, "wavenumbers_cm-1": "502i 143 149 166 402 419 549 573 927 962 983 1031 1438 1480 3328 3339 3444 3453", "to_the_nearest_spectators_Å": ["N4–O(l) 2.72", "N4–O(l) 2.75", "N1–O(l) 2.77"], "structure_Å": "N1 0.00 0.00 1.86; H2 0.47 0.85 2.21; H3 -0.65 -0.37 2.56; N4 1.28 -1.20 1.79; H5 2.11 -0.69 2.12; H6 1.00 -1.90 2.49; Mo(s) -0.64 -0.03 -0.18; Mo(s) 1.46 -1.98 -0.20; O(l) 0.02 -3.21 0.46; O(l) 2.84 -0.41 -0.33; O(l) 0.84 1.47 -0.34"}}, "doubts": ["The barrier to getting through the layer from the gas has no estimate here, and may be what limits this step."], "run_times": ["a search for a fragment's layers with the learned potential PET-MAD (92 atoms): 1,956 s on 16 vCPUs (AMD EPYC).", "anneals by molecular dynamics, and relaxations with a learned potential, and not DFT (81 atoms): 141 s on one shared H100.", "relaxations with a learned potential, and not DFT (81 atoms): 2 s on one shared H100.", "rev-vdW-DF2 relaxation of a slab in our DFT code, 4 runs (81 atoms): 82 to 130 s each on 16 vCPUs (AMD EPYC).", "rev-vdW-DF2 single point on a slab in our DFT code, with a search for lower electronic states, 3 runs (81 to 87 atoms): 31 to 520 s each on 16 vCPUs (AMD EPYC).", "a search for a fragment's poses with the learned potential PET-MAD (72 atoms): 180 s on 16 vCPUs (AMD EPYC).", "a search for a step's saddles with the learned potential PET-MAD, 2 runs (72 to 87 atoms): 1,104 to 1,776 s each on 16 vCPUs (AMD EPYC, Intel Xeon).", "a search for a fragment's poses among spectators with the learned potential PET-MAD (87 atoms): 511 s on 16 vCPUs (Intel Xeon).", "rev-vdW-DF2 search for a saddle and its ends in our DFT code, with the learned potential PET-MAD choosing the steps (87 atoms): 1,072 s on 16 vCPUs (AMD EPYC).", "r²SCAN+rVV10 single point on a slab in our DFT code, with a search for lower electronic states, 2 runs (81 to 87 atoms): 199 to 554 s each on 16 vCPUs (AMD EPYC, Intel Xeon).", "optB88-vdW single point on a slab in our DFT code, with a search for lower electronic states, 2 runs (81 to 87 atoms): 76 to 219 s each on 16 vCPUs (AMD EPYC, Intel Xeon).", "RPBE single point on a slab in our DFT code, with a search for lower electronic states, 2 runs (81 to 87 atoms): 53 to 163 s each on 16 vCPUs (AMD EPYC, Intel Xeon).", "rev-vdW-DF2 force constants of an adsorbate by finite differences in our DFT code (87 atoms): 2,075 s on 16 vCPUs (Intel Xeon)."]}